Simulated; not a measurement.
{"formula": "NiGeSe3", "space_group": "C2/m", "property": "band gap", "method": {"name": "HSE06, without phonons or spin–orbit coupling, but for the values that name the coupling", "program": "dft", "known_error": "In our tests on eight compounds of Cr, Fe, Co or Ni without moments, HSE06's gap was always wider than the measured one, by 0.5 to 2.3 eV, about as much as it lay above plain r²SCAN's."}, "notes": ["Coordinates of k are in the reciprocal axes of the conventional cell."], "caution": "The crystal's structure or ground state is in some doubt; see the notes after the results.", "structure": {"cell": {"a": 14.774, "b": 3.513, "c": 9.271, "beta": 104.78}, "sites": [["Ni", "4i", 0.1194, 0, 0.4676], ["Ge", "4i", 0.4133, 0, 0.2017], ["Se", "4i", 0.1303, 0, 0.9699], ["Se", "4i", 0.3159, 0, 0.3728], ["Se", "4i", 0.4204, 0, 0.7003]], "relaxed_in": "r²SCAN+rVV10", "starting_structure": "a calculated one from the Alexandria database"}, "values": {"band_gap_eV": 1.79, "gap_type": "indirect, but nearly direct", "valence_top_at": "Γ", "conduction_bottom_at": "zone-boundary point k = (0, 0, 0.5)", "least_direct_gap_eV": 1.81, "least_direct_gap_at": "zone-boundary point k = (0, 0, 0.5)", "band_gap_with_spin_orbit_eV": 1.78}, "ground_state": {"method": "r²SCAN+rVV10", "program": "dft", "energy_above_hull_meV_per_atom": 49, "band_gap_eV": 0.78, "magnetic_order": "none"}, "notes_on_the_results": {"notes": ["The gap with spin–orbit coupling is HSE06's, less the 0.01 eV that the coupling takes from the gap in r²SCAN on this structure.", "The remaining notes are on the crystal's structure and ground state.", "The crystal's relaxation moved far from the starting structure."]}, "run_times": {"this_property": ["HSE06 single point with band energies (10 atoms, 60 k-points, bands at 9 k-points): 49 s on 16 vCPUs (AMD EPYC).", "r²SCAN single point, 2 runs (10 atoms): 13 s (60 k-points) and 28 s (180 k-points) on 4 vCPUs (AMD EPYC).", "r²SCAN single point with band energies (10 atoms, 120 k-points, bands at 139 k-points): 10 s on 16 vCPUs (AMD EPYC).", "r²SCAN single point with band energies, 2 runs (10 atoms, 120 k-points): 17 s (bands at 15 k-points) and 20 s (bands at 20 k-points) on 4 vCPUs (AMD EPYC).", "r²SCAN+SOC single point with band energies (10 atoms, 60 k-points, with a search for the band edges over many further k-points): 16 s on 16 vCPUs (AMD EPYC).", "Together these used 25 vCPU-minutes.", "Of these, the runs added for a study of the band edges with spin–orbit coupling (methods run: r²SCAN, r²SCAN+SOC) used 12 vCPU-minutes.", "A calculation may also rest on runs that weren't added for it."]}}